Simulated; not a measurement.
{"formula": "Yb2C3", "space_group": "I-43d", "property": "Bader charges", "method": {"name": "r²SCAN, with Bader's analysis of the density", "program": "our DFT code", "known_error": "In our tests on over 100 crystals, our DFT code's and VASP's mean charges of an element differed by 0.01 e in the median, and by about 0.3 e at most, in perchlorates, where our DFT code's match a calculation with all the electrons."}, "notes": ["A Bader charge is not an oxidation state: in a salt it's usually smaller, and in an alloy it also counts how the atoms share the space.", "Our own script averages the atoms' charges, and gives any maximum of the density on a bond between two like atoms of a non-metal or metalloid to those atoms.", "Electrons between the atoms, as in an electride, count as an atom's unless the density has a maximum there.", "The values leave out spin–orbit coupling.", "The remaining notes are on the crystal's structure and ground state.", "A real form can lie above another if it is made at high pressure or temperature. DFT can also misrank two forms, as r²SCAN puts rutile above anatase, and hcp Co above bcc.", "r²SCAN binds trivalent Yb too weakly, by about 0.6 eV for each Yb atom beyond its usual error, and divalent YbCl₂ by 0.4, in our tests against measurement. It also puts Yb's filled 4f levels too high, which narrows the gap of a compound of divalent Yb or closes it."], "caution": "The crystal's structure or ground state is in some doubt; see the notes after the results.", "values": {"mean_charges_e": {"Yb": 1.52, "C": -1.01}, "mean_basin_volumes_Å3": {"Yb": 14.4, "C": 13.0}}, "structure": {"cell": {"a": 8.154}, "sites": [["Yb", "16c", 0.0535, 0.0535, 0.0535], ["C", "24d", 0.2945, 0, 0.25]], "relaxed_in": "r²SCAN", "starting_structure": "a calculated one from the Materials Project"}, "ground_state": {"method": "r²SCAN", "program": "our DFT code", "energy_above_hull_meV_per_atom": 25, "magnetic_order": "none"}, "notes_on_the_results": {"notes": ["The remaining notes are on the crystal's structure and ground state.", "The crystal lies 25 meV per atom above another structure of this formula, one built by analogy in space group P2_1/c.", "Spin–orbit coupling takes the ground state's density of states at the Fermi level from 0.52 to 0.76 per eV per atom. So large a change may come from a sharp peak, and is then unreliable."]}, "run_times": {"this_property": ["Our DFT code, r²SCAN single point with Bader charges (20 atoms, 7×7×7 k-mesh): 51 s on 4 vCPUs (AMD EPYC)."]}}